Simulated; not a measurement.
{"series": "MoO2Br2* → MoOBr2* + O* on tetragonal MoSi₂(112)", "what_changes": "the layer that covers the face", "about": "These values are gathered from the members' own records, and the series may have further members that aren't given here. A pair of members is compared in the methods that have both. The methods disagree on it if two put it in opposite orders, each by more than any stated margin, and it's otherwise too close to tell if one is within that margin. Signs are counted likewise. A percentage is null where the mean size is within the margin. Agreement between methods doesn't show that they're right.", "quantities": [{"quantity": "the top above the free molecule, in eV", "methods_and_checks": ["Plane-wave PAW DFT. rev-vdW-DF2 made the structures and vibrations, from starts that learned potentials proposed, and r²SCAN+rVV10, optB88-vdW and RPBE are single points on those structures. optB88-vdW is close kin to rev-vdW-DF2, so their agreement shows little. RPBE has no dispersion, so it binds large fragments too weakly, to the slab and to each other. A star marks what is adsorbed. Energies are electronic, with no zero-point energy unless they say so. PET-MAD ran with D3 dispersion. A covered cell keeps its whole layer, and no barrier to getting through that is counted. Against 15 barriers of small molecules on Ru, Rh, Ir and NiAl, derived from measurements (three are those of functionals that match molecular beams, one of them RPBE), the mean absolute error was 0.41 eV (46% of the mean size) in rev-vdW-DF2, 0.50 (55%) in r²SCAN+rVV10, 0.35 (39%) in optB88-vdW and 0.16 (18%) in RPBE. On average rev-vdW-DF2 put the 7 from the gas 0.56 eV (77%) too low, the 5 splittings on the surface 0.29 eV (31%) too low and the 3 recombinations 0.28 eV (22%) too high. In rev-vdW-DF2, 29 differences between them of over 0.2 eV (0.87 on average) were 58% off, and 86% had the right sign. So rev-vdW-DF2 missed our pass mark (0.2 eV and 25%, with differences under 50% off and 85% right in sign). RPBE met it. Trends between faces are barely tested. No measured case had a halogen, a precursor or a large ligand, or was on Mo or a silicide. That check is of clean faces. Among spectators only two values were checked, water's binding among O on Ru and CO's barrier to burning among O on Rh (with 0.44 of a layer, against the measured 0.5), and the mean absolute error was 0.18 eV (20% of the mean size) in rev-vdW-DF2, 0.33 (37%) in r²SCAN+rVV10, 0.18 (21%) in optB88-vdW and 0.27 (30%) in RPBE. These are too few for a pass."], "members": [{"member": "none", "rev-vdW-DF2": -2.76, "r²SCAN+rVV10": -3.32, "optB88-vdW": -2.74, "RPBE": -1.03}, {"member": "N(CH3)2*, 5 in the cell, or 4.0 a nm²", "note": "Its own record lists doubts.", "rev-vdW-DF2": -2.25, "r²SCAN+rVV10": -2.89, "optB88-vdW": -2.4, "RPBE": 0.49}, {"member": "I*, 7 in the cell, or 5.6 a nm²", "note": "Its own record lists doubts. ", "rev-vdW-DF2": -1.08, "r²SCAN+rVV10": -1.46, "optB88-vdW": -1.1, "RPBE": 1.75}, {"member": "Br*, 8 in the cell, or 6.5 a nm²", "note": "Its own record lists doubts. ", "rev-vdW-DF2": -0.8, "r²SCAN+rVV10": -1.06, "optB88-vdW": -0.9, "RPBE": 1.86}, {"member": "CH3*, 8 in the cell, or 6.5 a nm²", "note": "Its own record lists doubts. ", "rev-vdW-DF2": -1.15, "r²SCAN+rVV10": -1.65, "optB88-vdW": -1.28, "RPBE": 1.66}, {"member": "H*, 9 in the cell, or 7.3 a nm²", "note": "Its own record lists doubts. ", "rev-vdW-DF2": -2.23, "r²SCAN+rVV10": -2.63, "optB88-vdW": -2.3, "RPBE": -0.25}, {"member": "Cl*, 10 in the cell, or 8.1 a nm²", "note": "Its own record lists doubts. ", "r²SCAN+rVV10": -1.24, "optB88-vdW": -0.7, "RPBE": 2.2}, {"member": "O*, 15 in the cell, or 12.1 a nm²", "note": "On the lowest proposed path DFT couldn't converge this step's saddle, so the barrier is only an estimate, which may be too high or too low. Its own record lists doubts. ", "r²SCAN+rVV10": -1.11, "optB88-vdW": -1.08, "RPBE": 0.95}, {"member": "Si*, 21 in the cell, or 16.9 a nm²", "note": "Its own record lists doubts. ", "rev-vdW-DF2": -2.0, "r²SCAN+rVV10": -2.36, "optB88-vdW": -2.06, "RPBE": -0.41}, {"member": "Mo*, 24 in the cell, or 19.4 a nm²", "note": "Its own record lists doubts.", "rev-vdW-DF2": -6.54, "r²SCAN+rVV10": -7.17, "optB88-vdW": -6.46, "RPBE": -4.61}]}]}